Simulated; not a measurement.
{"formula": "Y5Cu2Te2", "space_group": "Cmce", "property": "orbital make-up of the electronic states", "method": {"name": "r²SCAN+rVV10, with Löwdin's projections of the states", "program": "our DFT code", "known_error": "In our tests on 61 crystals, our DFT code and VASP agreed within 0.05 eV on a centre and 1 point on a share nine times in ten, but another choice of orbitals often changes a share by 10 to 60% of itself, and typically moves a centre by 0.1 eV, or by 0.3 for an early metal's d and 0.7 for a metal's p."}, "notes": ["Our DFT code projects the states on free atoms' orbitals, made orthogonal by Löwdin's method, and our own script averages over energy, so counts and shares are approximate.", "A shell's centre is the mean energy of the middle 80% of its filled states, over all its element's atoms, and its marks are the means around their 10% and 90% points. Its count includes its share of the bonds, so a formally empty shell has one too.", "Energies are from the Fermi level, and states are counted down to −12 eV, or −17 for Y 4d, Te 5s and Te 5p. A shell may have gaps between its marks, so its centre is a mean and needn't be a level. Weight in a distant band can pull a mark far out, and the centre too.", "Densities of states are of both spins, and are converged to about 5%, except beside narrow peaks and in dips. Those at the Fermi level are averaged over about 0.1 eV, so beside a steep edge they take in its tail.", "The rest of the states lies in shells that aren't named, such as most elements' outer s, or in no orbital, as between the atoms. Most metals' empty p shells aren't projected on, so their neighbours' counts and shares take in part of that weight.", "The d shell of Y is wide enough to take in part of the neighbours' states, so its weight in the filled states and at the Fermi level can be too high.", "These states are calculated without spin–orbit coupling, which would split Te 5p."], "caution": "The crystal's structure or ground state is in some doubt; see the notes after the results.", "structure": {"cell": {"a": 15.316, "b": 7.811, "c": 7.744}, "sites": [["Y", "4a", 0, 0, 0], ["Y", "16g", 0.1214, 0.1615, 0.3402], ["Cu", "8f", 0, 0.1288, 0.6265], ["Te", "8d", 0.206, 0, 0]], "relaxed_in": "r²SCAN+rVV10", "starting_structure": "a calculated one from the Alexandria database"}, "values": {"filled_shells": {"Y 4d": {"electrons_per_atom": 2.2, "centre_eV": -1.94, "lower_mark_eV": -5.4, "upper_mark_eV": -0.2}, "Cu 3d": {"electrons_per_atom": 9.6, "centre_eV": -3.21, "lower_mark_eV": -3.5, "upper_mark_eV": -2.9}, "Te 5s": {"electrons_per_atom": 1.6, "centre_eV": -12.41, "lower_mark_eV": -12.7, "upper_mark_eV": -11.4}, "Te 5p": {"electrons_per_atom": 4.5, "centre_eV": -4.1, "lower_mark_eV": -5.2, "upper_mark_eV": -2.6}}, "states_at_the_fermi_level_per_eV_per_atom": 0.67, "mean_states_per_eV_per_atom_in_ranges_from_the_fermi_level": {"−1.5 to 0 eV": 0.66, "−0.3 to 0 eV": 0.96, "0 to 0.3 eV": 0.54, "0 to 1.5 eV": 0.82}, "shares_at_the_fermi_level_percent": {"Y 4d": 74, "Te 5p": 2, "Cu 3d": 2, "the rest": 22}, "states_at_the_fermi_level_per_eV_per_atom_of_its_element": {"Y 4d": 0.9, "Cu 3d": 0.057, "Te 5s": 0.012, "Te 5p": 0.071}}, "ground_state": {"method": "r²SCAN+rVV10", "program": "our DFT code", "energy_above_hull_meV_per_atom": 28, "magnetic_order": "ferromagnetic", "kind_of_order_is_decided_in_this_method": false}, "notes_on_the_results": {"notes": ["Within 1.5 eV of the Fermi level the density of states, per eV and atom and averaged over about 0.1 eV, is highest (1.31) at +0.70 eV. It stays above half of that from +0.28 to +1.03 eV. Within 1.5 eV of the Fermi level it is lowest (0.23) at the lower end of that range.", "The remaining notes are on the crystal's structure and ground state.", "Another structure of this formula, one built by analogy with a form of Y₅Ni₂Te₂, in space group Pnma, lies 25 meV per atom below the crystal.", "The magnetic order is undecided, since the lowest states are too close to rank with confidence. DFT often gives a metal weak moments that the real one lacks, so this one's may not be real."]}, "run_times": {"this_property": ["Our DFT code, r²SCAN+rVV10 single point with density of states, 2 runs (18 atoms, 900-point k-mesh for the density of states, spin-polarised): 3.4 min (448 k-points) and 4.0 min (5×5×5 k-mesh) on 16 vCPUs."]}}